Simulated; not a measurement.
{"material": "amorphous Al₅₆Zr₂₆Hf₁₈ oxide", "nominal_atomic_percent": {"Al": 20.59, "Hf": 6.62, "O": 63.24, "Zr": 9.56}, "how_its_cells_were_made": "The learned potential PET-MAD-S 1.6 cooled 6 melts of about 99 atoms (starting temperature 3700 to 4300 K) at 82 to 94 K/ps, with its pressure corrected to DFT's, to 45% of their starting temperature, and then to 300 K in a few ps. VASP, in r²SCAN+rVV10 without spin, then relaxed each glass's atoms and volume at 0 K. Springs kept the hot anions from pairing. So fast a quench leaves more disorder than a real glass has, and the composition may really crystallise or unmix.", "cell": "Number 4 of 6. One cell's values scatter about the glass's.", "atoms_in_the_cell": {"Al": 22, "Hf": 6, "O": 65, "Zr": 10}, "structure": {"method": "A learned potential's quench, last relaxed in r²SCAN+rVV10 by our DFT code.", "cubic_cell_side_angstrom": 10.743, "positions_angstrom": {"Al": [[8.58, 9.88, 6.06], [1.01, 5.11, 10.7], [8.99, 2.85, 0.17], [3.11, 8.11, 6.41], [9.01, 10.58, 3.49], [2.86, 7.43, 3.44], [0.28, 7.92, 1.85], [5.9, 4.68, 2.3], [6.2, 1.96, 0.81], [5.07, 5.57, 7.39], [3.13, 2.52, 2.53], [5.22, 10.17, 10.34], [6.02, 9.86, 2.47], [8.35, 3.62, 2.92], [5.56, 10.17, 5.7], [3.67, 4.76, 4.37], [5.48, 7.1, 4.27], [4.82, 7.46, 0.87], [0.25, 1.98, 2.22], [0.89, 4.96, 2.8], [0.29, 10.18, 0.06], [8.38, 6.52, 3.59]], "Hf": [[10.48, 7.57, 5.37], [2.33, 1.68, 10.33], [2.03, 5.17, 7.48], [2.76, 10.66, 7.79], [8.28, 0.66, 9.04], [8.18, 9.23, 0.58]], "O": [[2.31, 5.69, 3.6], [5.79, 5.78, 0.73], [10.07, 4.66, 3.52], [0.8, 6.1, 1.43], [6.69, 3.05, 2.14], [5.91, 6.53, 6.04], [3.42, 6.44, 0.12], [3.82, 7.45, 4.92], [3.51, 6.68, 7.44], [6.19, 6.46, 8.58], [5.28, 9.87, 4.01], [3.28, 1.47, 1.16], [7.76, 1.52, 0.16], [3.09, 4.37, 5.99], [1.44, 3.31, 2.36], [1.08, 8.54, 0.22], [7.91, 0.36, 4.81], [1.52, 0.01, 9.44], [10.0, 7.29, 3.32], [4.11, 9.61, 6.62], [1.55, 8.46, 5.45], [8.33, 3.12, 4.58], [0.74, 2.96, 5.11], [3.98, 4.49, 8.55], [4.34, 7.51, 2.54], [10.06, 9.45, 1.61], [4.2, 3.93, 1.8], [5.22, 5.36, 3.8], [6.89, 9.96, 9.73], [2.35, 1.07, 3.63], [8.77, 6.16, 5.39], [2.16, 8.71, 7.93], [2.22, 3.76, 10.47], [7.88, 4.1, 10.18], [1.64, 8.59, 2.9], [5.82, 3.94, 6.92], [3.02, 2.01, 7.57], [7.76, 10.22, 2.35], [9.51, 10.03, 9.93], [5.52, 0.33, 1.15], [6.93, 9.17, 6.42], [0.67, 1.1, 0.74], [6.91, 1.87, 8.2], [9.91, 9.56, 4.71], [3.75, 3.03, 4.09], [0.64, 5.9, 6.11], [7.67, 5.23, 2.63], [6.21, 8.6, 1.14], [0.55, 3.87, 7.67], [8.74, 3.45, 6.94], [7.07, 7.64, 3.8], [10.29, 4.24, 10.6], [10.49, 0.79, 3.38], [1.71, 0.34, 6.06], [5.54, 1.18, 6.18], [9.42, 2.71, 1.86], [4.18, 8.73, 10.39], [9.29, 8.35, 6.79], [9.61, 2.17, 9.36], [5.25, 2.82, 10.23], [8.58, 7.33, 0.34], [8.72, 6.01, 8.38], [1.33, 6.09, 9.26], [4.15, 0.52, 9.29], [8.82, 0.54, 7.09]], "Zr": [[7.56, 7.14, 6.94], [9.57, 4.11, 8.63], [7.49, 6.01, 10.11], [7.48, 1.97, 6.1], [1.23, 10.27, 4.24], [5.05, 2.55, 8.08], [10.01, 4.2, 5.52], [4.15, 4.56, 10.63], [2.41, 7.83, 9.69], [2.48, 2.25, 5.51]]}}, "density": {"method": "The volume that VASP's r²SCAN+rVV10 gave after the learned potential's quench.", "known_error": "It was 4% from the measured density (root mean square) in 45 oxide glasses and dense films.", "g_per_cm3": 4.84}, "thermal_conductivity": {"method": "Calculated by the harmonic theory of Allen and Feldman, in r²SCAN+rVV10 without spin, by our plane-wave PAW DFT code. That relaxed the cell's atoms again at its volume, to 0.003 eV/Å, and found its force constants by perturbation theory, at 500 eV and Γ. They were interpolated to 4×4×4 wavevectors, with the long-ranged forces of the Born charges. A mode's diffusivity sums its couplings to the others by the heat flux, and we gave that sum's delta function a Gaussian's standard deviation of 1.3 meV, which is four spacings of the lower half of the modes. The modes have Bose–Einstein statistics, and the structure is frozen at every temperature. Anharmonicity, the long free paths of sound waves, any electrons' heat and a film's interfaces are left out.", "known_error": "It usually reads low, and it failed its check on films. For about 55 bulk oxide glasses at room temperature, it gave a median 0.8 of the measured value, and 0.65 to 1.1 for eight in ten. About a quarter of those were measured as diffusivities, which we multiplied by our own heat capacities. For 19 oxide and nitride films the median was 0.8 too, but that range was 0.5 to 1.6, and it predicted the changes between one laboratory's films no better than assuming none. In–Zn and In–Ga–Zn oxides read 0.45 to 0.75, and no oxide of Hf or Zr could be checked. Other temperatures are nearly unchecked, and the cold values can be much lower still, as Si₃N₄'s was at 100 K.", "cautions": ["Some of these results are doubtful; see the notes after them."], "at_300_k_w_per_m_k": 0.989, "along_x_y_and_z_at_300_k_w_per_m_k": [1.01, 1.03, 0.924], "by_temperature_w_per_m_k": {"100 K": 0.42, "150 K": 0.626, "200 K": 0.785, "250 K": 0.903, "300 K": 0.989, "400 K": 1.1, "500 K": 1.16, "600 K": 1.2}, "notes_on_the_results": {"cautions": ["In this cell, some interpolated modes away from Γ are imaginary, and are left out."]}}, "dielectric_response": {"method": "Perturbation theory in r²SCAN+rVV10 by our DFT code, on a shifted 2×2×2 mesh, with the ions' part from the harmonic modes at Γ. One soft mode can dominate that part in a cell.", "known_error": "These weren't themselves checked against measurements. In 356 oxide cells both constants were a median 2% above those of a method in VASP, whose static constant erred by about 25% against measured oxides. That one was 1.6 to 1.8 times too high for five of nine films with much La or Zr, and only 0.4 to 0.6 of the four highest measured constants, those of Nb₂O₅, SrTa₂O₆, LaLuO₃ and a bismuth borate.", "electronic_dielectric_constant": 3.49, "static_dielectric_constant": 14.7, "mean_born_charges_e": {"Al": 2.95, "Hf": 4.61, "O": -2.13, "Zr": 4.63}}, "run_times": ["r²SCAN+rVV10 relaxation, perturbation theory with a field and Allen–Feldman sums in our DFT code (103 atoms): 517 s on 16 vCPUs (AMD EPYC)."]}